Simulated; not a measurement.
{"formula": "Sc5PdCu4", "space_group": "P4/mmm", "property": "optical response and colour of a metal", "method": {"name": "r²SCAN", "program": "dft", "known_error": "In our tests on 21 metals, its reflectance near 633 nm missed the measured one by 4 percentage points in the median, but by 19 to 28 in copper, TiN and AuAl₂, and in an earlier test by 38 in VN."}, "notes": ["The spectrum is that of independent particles, without local fields or spin–orbit coupling. The free electrons' damping isn't calculated, but taken as 0.1 eV. The transitions between bands are smeared by 0.1 eV, and their lifetimes, which would smooth peaks and dips, are left out.", "A reflectance is a flat surface's at normal incidence, and the colour is that of its mirror reflection in daylight. They and ε are means over polarisations. The film is free-standing and has that mean ε, and the sunlight is AM1.5G. The sphere is far smaller than the wavelength, and a value for a range is a mean over photon energy. The dip is the lowest clear local minimum from 390 to 750 nm, and its place is only rough.", "r²SCAN puts the filled d bands of Cu too high, so any transitions from them begin too low, in a true metal by some tenths of an eV.", "The lowest plasmon is taken as the first energy at which ε₁ rises through zero with an ε₂ under 2, or under 5 if that zero is sharp. The strongest peak of energy loss can lie far higher. Over 8 eV ε₁ often grazes zero, so the plasmon can be many eV wide, and another zero could have counted. Its energy hasn't been tested against measurement."], "values": {"unscreened_plasma_energy_of_free_electrons_eV": 5.06, "least_unscreened_plasma_energy_over_polarisations_eV": 4.16, "polarisation_of_plasmon_and_onset": "across c", "lowest_plasmon_eV": 12.71, "interband_onset_eV": null, "reflectance_percent": {"450 nm": 27, "550 nm": 39, "633 nm": 50, "650 nm": 52}, "permittivity_at_633_nm": {"ε1": -3.5, "ε2": 6.6}, "dip_in_reflectance": {"wavelength_nm": 460, "reflectance_percent": 26}, "interband_ε2": {"0.5 eV": 64, "0.75 eV": 31, "1 eV": 16, "1.25 eV": 8.1, "1.5 eV": 6.4, "2 eV": 6.2, "3 eV": 7.1, "5 eV": 9.2}, "plasmonic_quality_−ε1/ε2_at_633_nm": 0.53, "colour_CIELAB": {"L*": 69, "a*": 6, "b*": 16, "C*": 17}, "sunlight_absorbed_by_an_opaque_piece_percent": 39, "daylight_through_a_10_nm_film_percent": 55, "width_of_hyperbolic_range_eV": 0.0, "absorption_of_a_small_sphere_in_water_um2_per_um3": {"400 to 700 nm": 28, "700 to 1350 nm": 8.0}, "mean_interband_ε2_from_800_to_2500_nm": 21}, "structure": {"cell": {"a": 3.247, "c": 16.248}, "sites": [["Sc", "1a", 0, 0, 0], ["Sc", "2g", 0, 0, 0.1987], ["Sc", "2g", 0, 0, 0.397], ["Pd", "1d", 0.5, 0.5, 0.5], ["Cu", "2h", 0.5, 0.5, 0.0982], ["Cu", "2h", 0.5, 0.5, 0.2985]], "relaxed_in": "r²SCAN", "starting_structure": "a calculated one from the Alexandria database"}, "ground_state": {"method": "r²SCAN", "program": "dft", "energy_above_hull_meV_per_atom": 2, "magnetic_order": "none"}, "notes_on_the_results": {"notes": ["The free electrons' plasma energy is 5.06 eV (5.5 across c and 4.2 along c). The plasmon is given for light polarised across c, where the crystal conducts best. That polarisation's ε₁ first rises through zero at 2.38 eV, but with an ε₂ of 5.9 that is too damped to count as a plasmon. The lowest zero that is sharp, or has little loss, is the plasmon at 12.71 eV.", "Up to 8 eV, the mean ε₂ of the transitions between bands has a local peak of 11 at 5.4 eV. For light polarised across c, the ε₂ of the transitions between bands is already over 1 at 0.3 eV, the lowest energy that is looked at, so no onset is given. A clear window, in which it stays under 1 just above the plasmon, is looked for only where the plasmon lies under 5 eV.", "At 633 nm, depending on the polarisation, it reflects 50% across c and 52% along c, a contrast of 2 points.", "Between 0.5 and 5 eV, a small sphere of it in water absorbs with its most prominent peak at 2.32 eV, where its cross-section for each volume is 34 μm² per μm³ and ε is −1.3 + 5.7i for the polarisation that absorbs most. By 5 eV that cross-section has risen further, to 43. The sphere's plasmon needs ε₁ near −3.5 and a small ε₂."]}, "run_times": {"this_property": ["r²SCAN single point with independent-particle optics (10 atoms, 507 k-points, 160 bands, k·p interpolation between the k-points): 1.9 min on 4 vCPUs (AMD EPYC)."]}}